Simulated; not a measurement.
{"formula": "CsK2AcI6", "space_group": "R3", "property": "electric field gradients and quadrupole couplings", "method": {"name": "r²SCAN+rVV10", "program": "dft", "known_error": "In our tests on 74 crystals, 83 quadrupole couplings of various elements lay typically 10% from the measured ones, and within 25% four times in five, though small ones can be far off."}, "notes": ["The gradients are for atoms at rest. Vzz is the tensor's principal value of largest size. A coupling is the size of eQVzz/h, for the isotope's tabulated quadrupole moment Q (Stone, IAEA, INDC(NDS)-0833, 2021). A site's number counts its element's sites in the structure's order.", "Spin–orbit coupling is left out, which can move the gradients at and beside I. In our tests it moved some heavy elements' by next to nothing, and Bi's in Bi₂Se₃ by over half.", "We haven't compared a gradient at Ac with measurement, so the known error doesn't cover it.", "The remaining notes are on the crystal's structure and ground state.", "The gap of a halide in r²SCAN+rVV10 is typically 25 to 35% too narrow, by our tests.", "With spin–orbit coupling a gap in r²SCAN+rVV10 is usually too narrow, so it needn't be nearer the real one than the gap without."], "structure": {"cell": {"a": 8.818, "c": 23.097}, "sites": [["Cs", "3a", 0, 0, 0], ["K", "3a", 0, 0, 0.2034], ["K", "3a", 0, 0, 0.7254], ["Ac", "3a", 0, 0, 0.5255], ["I", "9b", 0.0343, 0.3406, 0.116], ["I", "9b", 0.0812, 0.7227, 0.2836]], "relaxed_in": "r²SCAN+rVV10", "starting_structure": "a calculated one from the Alexandria database"}, "values": {"sites": {"Cs": {"Vzz_1e21_V_per_m2": 3.72, "asymmetry": 0.0, "isotope": "133Cs", "quadrupole_coupling_size_MHz": 0.309, "highest_NQR_line_MHz": 0.066}, "K1": {"Vzz_1e21_V_per_m2": 0.189, "asymmetry": 0.0, "isotope": "39K", "quadrupole_coupling_size_MHz": 0.276, "highest_NQR_line_MHz": 0.138}, "K2": {"Vzz_1e21_V_per_m2": 0.29, "asymmetry": 0.0, "isotope": "39K", "quadrupole_coupling_size_MHz": 0.421, "highest_NQR_line_MHz": 0.211}, "Ac": {"Vzz_1e21_V_per_m2": -3.64, "asymmetry": 0.0}, "I1": {"Vzz_1e21_V_per_m2": 9.86, "asymmetry": 0.64, "Vzz_axis": "towards a neighbouring Ac", "isotope": "127I", "quadrupole_coupling_size_MHz": 164, "highest_NQR_line_MHz": 46.0}, "I2": {"Vzz_1e21_V_per_m2": 7.86, "asymmetry": 0.49, "Vzz_axis": "towards a neighbouring Ac", "isotope": "127I", "quadrupole_coupling_size_MHz": 131, "highest_NQR_line_MHz": 37.6}}}, "ground_state": {"method": "r²SCAN+rVV10", "program": "dft", "energy_above_hull_meV_per_atom": 70, "magnetic_order": "none"}, "notes_on_the_results": {"notes": ["By Löwdin's projections, I1's p orbital along the axis of Vzz holds 1.75 electrons, and the two across it 1.86 each on average; I2's p orbital along the axis of Vzz holds 1.76 electrons, and the two across it 1.85 each on average. These counts move charge from anions to cations, so they compare only between sites with like neighbours, and to about 0.03 electron. In our tests an imbalance of under 0.2 electron followed the gradient poorly."]}, "run_times": {"this_property": ["r²SCAN+rVV10 single point with electric field gradients (10 atoms, 98 k-points): 32 s on 16 vCPUs (Intel Xeon).", "r²SCAN+rVV10 single point (10 atoms, 98 k-points): 39 s on 16 vCPUs (Intel Xeon).", "Together these used 19 vCPU-minutes."]}}